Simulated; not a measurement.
{"title": "Br₂ splitting its Br–Br bond, from starts over GaBr and P, on bare GaP(110) (after 1 Br₂)", "sort": "a cation's further halogenation", "process": "chemical etching, by neutral molecules or atoms in a vacuum, with no ions, light or solvent", "equation": "*GaBr + Br₂(g) → *GaBr–Br + Br (on 1 Ga)", "notation": "A star marks an atom that is bound to the rest of the solid, a dot a dangling bond, and (g) one molecule or atom in the gas. A cation is written with every halogen that touches it, shared ones included, and without its other anions, so that isn't its valence.", "surface": "bare GaP(110). The surface had already been through *Ga + *P + Br₂(g) → *Ga–Br + *P–Br. Each earlier step gave the lowest such product that a search found, whatever its barrier.", "molecules": ["Br₂, bromine"], "series": [{"series": "A molecule parts over two of the surface's atoms (the etchant: Br₂; the proton's relay: none; the earlier steps: 1 × Br₂ on one cation; the atoms to which its halves are drawn: a cation and P)", "what_changes": "the surface and its site", "here": "bare GaP(110); Ga and P"}, {"series": "A molecule parts over two of the surface's atoms (the etchant: Br₂; the proton's relay: none; the surface: bare GaP(110); the atoms to which its halves are drawn: Ga and P; the earlier steps' gas: Br₂)", "what_changes": "the number of earlier steps on that atom", "here": "1"}, {"series": "A molecule parts over two of the surface's atoms (the etchant: X₂; the proton's relay: none; the surface: bare GaP(110); the earlier steps: 1 × X₂ on one Ga; the atoms to which its halves are drawn: Ga and P)", "what_changes": "the halogen X", "here": "Br"}], "method": {"slab": "The slab was cut from the bulk crystal, with 5 atomic layers and a bare, relaxed back. The lowest 2 are held. For this record DFT relaxed all but the 24 held atoms of the slab's 62 (Ga₃₀P₃₀Br₂), in a periodic cell of 11.53 by 10.87 Å at 90° (1.25 nm²) that is 25 Å high. The cell's sides and the held atoms' places were set beforehand, with our DFT code, another plane-wave PAW code.", "dft": "Plane-wave PAW DFT in VASP 6.6.1, with a cutoff of 500 eV, a 2×2 mesh of k-points shifted from Γ by 0.5 and 0.5 of a step, Gaussian smearing of 0.01 eV and a dipole correction. Each gas is one molecule in a box, at the same cutoff. The PAW datasets are VASP's Br_GW, Ga_d and P_h, whose projectors are applied in real space on slabs. Structures were converged on r²SCAN+rVV10's own forces, to 0.03 eV/Å unless a doubt says otherwise, by our optimiser, in which a learned potential only chooses the next point. Each energy is then a single point from a fresh start, with its total moment held at a whole number. Where a closed shell on a slab had orbitals that polarise easily, or a narrow gap, a start with opposed moments was tried too, and a triplet if that won, if the gap was narrow or, in r²SCAN+rVV10, if one atom had filled and empty levels close together. A molecule with a small gap was tried at other total moments. Other methods began from r²SCAN+rVV10's moments, and on a slab kept an open shell's total. The lowest state is given, and that search can miss a lower one. The values in HSE06-D3(BJ), rev-vdW-DF2 and RPBE are such single points on r²SCAN+rVV10's structures, and not those methods' own minima or saddles. RPBE has no dispersion term, so can put a state that dispersion binds, as it does a large adsorbed molecule, far too high. Short launches in RPBE start each run, seed its spins, and print the charges of r²SCAN+rVV10's orbitals, which they then hold still. Their energies and forces, of which VASP can warn, aren't used. HSE06's exact exchange is on VASP's coarser grid (PRECFOCK = Fast), which by an estimate puts about 1% of such cases off by 0.02 to 0.05 eV, or over 10% of a small value.", "search": "Paths were searched with the potential PET-MAD (PET-MAD-S 1.6, learned from r²SCAN without spin), with D3(BJ) added. From 4 choices of reacting atoms it relaxed 108 poses with the bonds half made, tried to climb from 21 of them to saddles, and drove the bonds from 10 other starts, and found 8 paths, repeats included. The choices were of these sorts: over two bonded atoms; over two atoms that aren't bonded. 2 of the lowest paths were then tried in DFT. The record gives one that runs downhill from the gas if there is one, and otherwise the lowest, preferring those without side reactions. Each saddle has a negative curvature in DFT, and was followed down on both sides. A lower path, or another reaction altogether, may exist. Any barrier between the gas and the path's start wasn't searched for in DFT. Beside those counts, a second search from 39 new starts, with another learned potential, offered DFT two further paths. The path that is given came from it.", "zero_point_terms": "They are harmonic, from the vibrations of 11 atoms at and around the reacting bonds, with all the others held. DFT's are from central differences of 0.03 Å, which soften the turning of an X–H, so that a free H₂'s or HF's reads up to about 200i cm⁻¹. "}, "known_errors": ["This sort of step hasn't been checked against measurements. Where 17 saddles from the same search were set against experiments, mostly for small molecules on silicon and metals, r²SCAN+rVV10's energy from the gas was off by 0.38 eV on average (70% of their mean size), and too low in 16. These checks, and any counts of repeated searches, are from calculations in our DFT code, another code. The quickest 26 of 28 steps that were searched afresh in both codes had the same sort of outcome, though in one a search found only a part of the path. Their r²SCAN+rVV10 barriers and other energies differed by a mean 0.018 eV (under 2%), and by at most 0.05 eV but for two reaction energies (0.13 and 0.28 eV), whose searches probably found different products. The other 2 weren't compared.", "In a random 44 steps with a whole barrier, a harder search from another seed moved that by a mean 0.04 eV (3%), and lowered no highest saddle by over 0.05 eV, but in two it found only a barrier 0.3 or 0.5 eV (5 or 48%) higher. Of eight with a partial or stray path, it lowered one by 1.05 eV (75% of those barriers' mean). Of 11 with no barrier, it gave a saddle in one. ", "Energies are electronic ones, extrapolated to no smearing, with no zero-point, thermal or entropy terms and no spin–orbit coupling. They hold for this slab and coverage, and the slab's size wasn't varied for this case.", "A surface that earlier steps prepared may not be in its lowest form. "], "doubts": ["In this step both of the molecule's halves form new bonds. A step in which one atom is taken and the rest escapes as a radical wasn't searched, and may be easier.", "Some of these results are doubtful; see the notes after them."], "reacting_bonds": {"mechanism_searched": "The molecule's Br goes to Ga. Its other Br is drawn towards P, but may end elsewhere.", "site_and_mechanism": "over two atoms that aren't bonded", "bonds_to_form": ["Ga49–Br63"], "bonds_to_break": ["Br63–Br64"], "pairs_that_the_search_drew_together": ["P60–Br64"]}, "outcome": "Three saddles were found on the path. The reacting atom loses a halogen on the way, so the path doesn't end in the named product.", "values": [{"quantity": "barrier, on a path to another product", "definition": "The energy of saddle 2 less that of the path's start. It's the path's largest rise from a minimum to a later saddle.", "eV": {"r²SCAN+rVV10": 0.27, "HSE06-D3(BJ)": 0.27, "rev-vdW-DF2": 0.23, "RPBE": 0.33}, "agreement": "The slab's 3 methods with dispersion span 0.04 eV, or 15% of r²SCAN+rVV10's value.", "zero_point_term_to_add_eV": {"r²SCAN+rVV10": 0.0}}, {"quantity": "saddle's energy from the gas, on a path to another product", "definition": "The energy of saddle 2 less that of the reactants apart. It's negative where the saddle lies below the gas's level.", "eV": {"r²SCAN+rVV10": -0.57, "HSE06-D3(BJ)": -0.59, "rev-vdW-DF2": -0.65, "RPBE": 0.24}, "agreement": "The slab's 3 methods with dispersion agree on the sign, and span 0.08 eV, or 14% of r²SCAN+rVV10's value. RPBE, without dispersion, has the opposite sign to r²SCAN+rVV10.", "zero_point_term_to_add_eV": {"r²SCAN+rVV10": 0.02}}, {"quantity": "reverse barrier, with further reactions", "definition": "The energy of saddle 2 less that of the path's end. It's the largest such rise on the way back from the path's end. It isn't that of the equation as written, since other bonds have changed too (in the path's end, Ga49–Br61 parted).", "eV": {"r²SCAN+rVV10": 1.38, "HSE06-D3(BJ)": 0.92, "rev-vdW-DF2": 1.25, "RPBE": 1.05}, "agreement": "The slab's 3 methods with dispersion span 0.46 eV, or 33% of r²SCAN+rVV10's value.", "zero_point_term_to_add_eV": {"r²SCAN+rVV10": 0.0}}, {"quantity": "adsorption energy", "definition": "The energy of the path's start less that of the reactants apart. It's negative where the gas binds, before it reacts. Only places near the reacting sites were searched.", "eV": {"r²SCAN+rVV10": -0.84, "HSE06-D3(BJ)": -0.87, "rev-vdW-DF2": -0.88, "RPBE": -0.09}, "agreement": "The slab's 3 methods with dispersion agree on the sign, and span 0.04 eV, or 5% of r²SCAN+rVV10's value. RPBE, without dispersion, has the same sign as r²SCAN+rVV10.", "zero_point_term_to_add_eV": {"r²SCAN+rVV10": 0.02}}, {"quantity": "reaction energy, with further reactions", "definition": "The energy of the path's end less that of the reactants apart. It's negative where the step releases energy. The product is the minimum in which this path ends, and may not be the lowest. It isn't that of the equation as written, since other bonds have changed too (in the path's end, Ga49–Br61 parted).", "eV": {"r²SCAN+rVV10": -1.95, "HSE06-D3(BJ)": -1.52, "rev-vdW-DF2": -1.91, "RPBE": -0.82}, "agreement": "The slab's 3 methods with dispersion agree on the sign, and span 0.43 eV, or 22% of r²SCAN+rVV10's value. RPBE, without dispersion, has the same sign as r²SCAN+rVV10.", "zero_point_term_to_add_eV": {"r²SCAN+rVV10": 0.01}}], "notes": ["In HSE06-D3(BJ) the atoms' moments differ much from r²SCAN+rVV10's in the path's end.", "HSE06-D3(BJ)'s values, and any that build on them, are less sure for the path's end, where r²SCAN+rVV10's gap is under 0.3 eV, since exact exchange on so few k-points can open a false gap."], "states": {"about": "All of these are r²SCAN+rVV10's, unless a key names another method. An atom's number is its place in the cell, and a bonded neighbour is any atom within about 1.3 times the sum of the covalent radii, which at a saddle can be a mere contact. Energies count from the surface before the step, with any arriving gas far away. An imaginary wavenumber is from DFT's curvature along a direction that the optimiser's model gave, so its size is roughly a lower limit. A slab's gap and edges are those of the whole thin slab at its k-points, surface states and underside included, so they aren't the material's own. Those points omit Γ, so they can overstate even the slab's gap, and serve only to compare states. Where a molecule has no bound empty level, its LUMO is a state of its box. The dipole is the whole cell's, and is positive where its positive end is on top. Bader's charges are from VASP's smooth valence density, in basins that critic2 found, and in tests lay up to 0.23 e from those of our DFT code (about 6% of Si's, and 10% of H's). ", "in_order": [{"state": "the surface before the step", "is": "a minimum", "bonded_neighbours_Å": {"Ga49": "Br61 2.32, P59 2.33, P43 2.37, P55 2.44", "P60": "Ga54 2.31, Ga50 2.31, Ga37 2.37"}, "bader_charges_e": {"Ga49": 0.99, "P60": -0.72}, "gap_eV": {"r²SCAN+rVV10": 1.81, "HSE06-D3(BJ)": 2.26}, "band_edges_from_the_vacuum_eV": {"r²SCAN+rVV10": {"highest_filled": -6.13, "lowest_empty": -4.31}, "HSE06-D3(BJ)": {"highest_filled": -6.39, "lowest_empty": -4.14}}, "dipole_e_Å": -0.21}, {"state": "the arriving gas", "is": "a molecule of Br₂", "lengths_Å": {"Br63–Br64": 2.29}, "bonded_neighbours_Å": {"Br63": "Br64 2.29", "Br64": "Br63 2.29"}, "bader_charges_e": {"Br63": 0.0, "Br64": 0.0}, "homo_lumo_gap_eV": {"r²SCAN+rVV10": 2.64, "HSE06-D3(BJ)": 3.7}}, {"state": "the path's start", "is": "a minimum", "energy_eV": -0.84, "lengths_Å": {"Ga49–Br63": 4.11, "Br63–Br64": 2.39, "P60–Br64": 5.43}, "bonded_neighbours_Å": {"Ga49": "P59 2.30, P43 2.36, P55 2.44, Br61 2.41", "P60": "Ga54 2.30, Ga50 2.31, Ga37 2.38", "Br63": "Br64 2.39, Ga53 2.78", "Br64": "Br63 2.39"}, "bader_charges_e": {"Ga49": 0.95, "P60": -0.73, "Br63": 0.01, "Br64": -0.12, "sum over the atoms from the gas": -0.11}, "gap_eV": {"r²SCAN+rVV10": 1.09, "HSE06-D3(BJ)": 1.72}, "dipole_e_Å": -0.06, "other_bonds_since_the_reactants": "Ga53–Br63 formed"}, {"state": "saddle 1", "is": "a saddle", "energy_eV": -0.63, "lengths_Å": {"Ga49–Br63": 3.64, "Br63–Br64": 2.41, "P60–Br64": 4.79}, "angles_deg": {"Br64–Br63–Ga49": 129}, "bonded_neighbours_Å": {"Ga49": "P59 2.31, P43 2.36, P55 2.42, Br61 2.42", "P60": "Ga50 2.31, Ga54 2.31, Ga37 2.37", "Br63": "Br64 2.41, Br61 2.75", "Br64": "Br63 2.41"}, "bader_charges_e": {"Ga49": 0.96, "P60": -0.72, "Br63": 0.0, "Br64": -0.21, "sum over the atoms from the gas": -0.21}, "gap_eV": {"r²SCAN+rVV10": 1.78, "HSE06-D3(BJ)": 2.27}, "dipole_e_Å": -0.22, "other_bonds_since_the_reactants": "Br61–Br63 formed"}, {"state": "intermediate 1", "is": "a minimum", "energy_eV": -0.77, "lengths_Å": {"Ga49–Br63": 3.37, "Br63–Br64": 2.49, "P60–Br64": 4.25}, "other_bonds_since_the_reactants": "Ga53–Br64 and Br61–Br63 formed"}, {"state": "saddle 2", "is": "a saddle", "energy_eV": -0.57, "lengths_Å": {"Ga49–Br63": 3.0, "Br63–Br64": 2.64, "P60–Br64": 3.83}, "angles_deg": {"Br64–Br63–Ga49": 105}, "bonded_neighbours_Å": {"Ga49": "P59 2.29, P43 2.34, P55 2.40, Br63 3.00", "P60": "Ga54 2.30, Ga50 2.31, Ga37 2.37", "Br63": "Br61 2.47, Br64 2.64, Ga49 3.00", "Br64": "Ga53 2.49, Br63 2.64"}, "bader_charges_e": {"Ga49": 0.9, "P60": -0.73, "Br63": 0.0, "Br64": -0.35, "sum over the atoms from the gas": -0.35}, "gap_eV": {"r²SCAN+rVV10": 1.56, "HSE06-D3(BJ)": 2.15}, "dipole_e_Å": -0.16, "other_bonds_since_the_reactants": "Ga53–Br64 and Br61–Br63 formed, and Ga49–Br61 parted"}, {"state": "intermediate 2", "is": "a minimum", "energy_eV": -0.78, "lengths_Å": {"Ga49–Br63": 2.67, "Br63–Br64": 2.83, "P60–Br64": 3.62}, "other_bonds_since_the_reactants": "Ga53–Br64 and Br61–Br63 formed, and Ga49–Br61 parted"}, {"state": "saddle 3", "is": "a saddle", "energy_eV": -0.74, "lengths_Å": {"Ga49–Br63": 2.6, "Br63–Br64": 2.81, "P60–Br64": 3.57}, "angles_deg": {"Br64–Br63–Ga49": 87}, "bonded_neighbours_Å": {"Ga49": "P59 2.28, P43 2.34, P55 2.38, Br63 2.60", "P60": "Ga50 2.30, Ga54 2.31, Ga37 2.38", "Br63": "Br61 2.57, Br64 2.81, Ga49 2.60", "Br64": "Ga53 2.58, Br63 2.81"}, "bader_charges_e": {"Ga49": 0.88, "P60": -0.74, "Br63": -0.02, "Br64": -0.35, "sum over the atoms from the gas": -0.36}, "gap_eV": {"r²SCAN+rVV10": 0.39, "HSE06-D3(BJ)": 0.86}, "dipole_e_Å": -0.05, "other_bonds_since_the_reactants": "Ga53–Br64 and Br61–Br63 formed, and Ga49–Br61 parted"}, {"state": "the path's end", "is": "a minimum", "energy_eV": -1.95, "lengths_Å": {"Ga49–Br63": 2.33, "Br63–Br64": 3.84, "P60–Br64": 3.58}, "bonded_neighbours_Å": {"Ga49": "P59 2.32, P43 2.38, P55 2.43, Br63 2.33", "P60": "Ga54 2.30, Ga50 2.31, Ga37 2.38", "Br63": "Ga49 2.33", "Br64": "Ga53 2.36"}, "bader_charges_e": {"Ga49": 0.98, "P60": -0.65, "Br63": -0.47, "Br64": -0.46, "sum over the atoms from the gas": -0.92}, "gap_eV": {"r²SCAN+rVV10": 0.15, "HSE06-D3(BJ)": 0.2}, "dipole_e_Å": -0.53, "other_bonds_since_the_reactants": "Ga51–Br61 and Ga53–Br64 formed, and Ga49–Br61 parted"}]}, "structures": {"about": "Positions in Å of the reacting groups and the atoms that hold them, with the vacuum along +z. The minima and saddles are r²SCAN+rVV10's. The slab is periodic in its plane, so two bonded atoms may be printed a cell apart.", "the path's start": "Ga37 1.92 -2.75 12.07; P43 3.83 -1.34 12.02; Ga49 3.58 0.14 13.83; Ga50 3.85 -5.10 13.49; Ga53 0.04 0.35 13.70; Ga54 -0.01 -5.13 13.44; P55 5.74 1.27 13.81; P59 1.89 1.68 14.06; P60 1.90 -4.01 14.08; Br61 3.29 -1.14 15.86; Br63 0.35 -1.09 16.05; Br64 -1.98 -1.16 16.60", "saddle 1": "Ga37 1.93 -2.75 12.08; P43 3.84 -1.35 12.02; Ga49 3.67 0.12 13.85; Ga50 3.86 -5.10 13.49; Ga53 0.00 0.36 13.66; Ga54 0.00 -5.11 13.48; P55 5.76 1.33 13.73; P59 1.90 1.60 14.12; P60 1.93 -4.00 14.10; Br61 4.07 -1.11 15.90; Br63 1.36 -1.14 16.37; Br64 -1.05 -1.05 16.42", "saddle 2": "Ga37 1.90 -2.75 12.08; P43 3.84 -1.37 12.04; Ga49 3.67 0.23 13.74; Ga50 3.85 -5.12 13.48; Ga53 0.03 0.23 13.82; Ga54 -0.01 -5.12 13.48; P55 5.79 1.37 13.71; P59 1.90 1.63 14.12; P60 1.92 -4.02 14.09; Br61 5.08 -0.93 16.24; Br63 2.62 -1.15 16.18; Br64 0.00 -1.21 15.85", "saddle 3": "Ga37 1.90 -2.76 12.07; P43 3.83 -1.36 11.99; Ga49 3.64 0.29 13.64; Ga50 3.86 -5.14 13.44; Ga53 0.11 0.24 13.83; Ga54 0.00 -5.11 13.49; P55 5.74 1.40 13.68; P59 1.91 1.71 14.04; P60 1.95 -4.03 14.08; Br61 6.34 -1.00 16.08; Br63 3.78 -1.02 15.89; Br64 0.97 -1.09 15.86", "the path's end": "Ga37 1.91 -2.73 12.04; P43 3.84 -1.35 11.99; Ga49 3.68 0.05 13.91; Ga50 3.88 -5.14 13.48; Ga53 0.01 0.14 13.91; Ga54 -0.02 -5.15 13.46; P55 5.77 1.28 13.77; P59 1.90 1.52 14.10; P60 1.92 -4.04 14.03; Br61 7.68 -1.37 15.75; Br63 3.85 -1.39 15.73; Br64 0.01 -1.48 15.63"}, "notes_on_the_results": {"doubts": ["By the path's end, Ga49–Br61 parted too. The search didn't ask for that, and the energies include it."]}, "run_times": ["search for the lowest product with the learned potential PET-MAD and D3(BJ), 2 runs (62 to 64 atoms): 116 to 119 s each on 16 vCPUs (AMD EPYC, Intel Xeon).", "r²SCAN+rVV10 relaxation in VASP, with the learned potential PET-MAD choosing the steps (60 atoms): 1,284 s on 16 vCPUs (AMD EPYC).", "r²SCAN+rVV10 single point in VASP, after a rough start in RPBE, 14 runs (60 to 64 atoms): 377 to 7,117 s each on 32 vCPUs (AMD EPYC, Intel Xeon).", "r²SCAN+rVV10 relaxation of a molecule in VASP, with the learned potential PET-MAD choosing the steps (2 atoms): 223 s on 8 vCPUs (AMD EPYC).", "r²SCAN+rVV10 single point of a molecule in VASP, after a rough start in RPBE (2 atoms): 199 s on 8 vCPUs (AMD EPYC).", "r²SCAN+rVV10 relaxation in VASP, with the learned potential PET-MAD choosing the steps, 6 runs (62 to 64 atoms): 680 to 1,621 s each on 32 vCPUs (AMD EPYC, Intel Xeon).", "relaxations with the learned potential PET-MAD and D3(BJ) (62 atoms): 79 s on 8 vCPUs (Intel Xeon).", "search for the step's paths with the learned potential PET-MAD and D3(BJ) (64 atoms): 1,436 s on 16 vCPUs (Intel Xeon).", "starts for a second search with the learned potential PET-MAD and D3(BJ) (64 atoms): 218 s on 8 vCPUs (Intel Xeon).", "searches for saddles and their ends with a learned potential, and not DFT (64 atoms): 74 s on one shared H100.", "single points on a second search's paths with the learned potential PET-MAD and D3(BJ) (64 atoms): 42 s on 4 vCPUs (AMD EPYC).", "r²SCAN+rVV10 search for saddles and their ends in VASP, with the learned potential PET-MAD choosing the steps (64 atoms): 28,232 s on 32 vCPUs (AMD EPYC).", "rev-vdW-DF2 single point of a molecule in VASP, after a rough start in RPBE (2 atoms): 129 s on 8 vCPUs (Intel Xeon).", "RPBE single point of a molecule in VASP, after a rough start in RPBE (2 atoms): 41 s on 8 vCPUs (AMD EPYC).", "HSE06-D3(BJ) single point of a molecule in VASP, after a rough start in RPBE (2 atoms): 54 s on 8 vCPUs (Intel Xeon).", "rev-vdW-DF2 single point in VASP, after a rough start in RPBE, 6 runs (62 to 64 atoms): 391 to 1,649 s each on 32 vCPUs (AMD EPYC).", "RPBE single point in VASP, after a rough start in RPBE, 6 runs (62 to 64 atoms): 158 to 922 s each on 32 vCPUs (AMD EPYC).", "HSE06-D3(BJ) single point in VASP, after a rough start in RPBE, 6 runs (62 to 64 atoms): 1,837 to 45,120 s each on 32 vCPUs (AMD EPYC, Intel Xeon).", "a single point in VASP, with no result as it passed its time limit: 54,004 s on 32 vCPUs (AMD EPYC).", "r²SCAN+rVV10 force constants by finite differences in VASP, 6 runs (62 to 64 atoms): 6,803 to 21,920 s each on 32 vCPUs (AMD EPYC).", "r²SCAN+rVV10 force constants by finite differences in VASP (2 atoms): 281 s on 8 vCPUs (AMD EPYC)."]}